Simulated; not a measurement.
{"formula": "ZnGe(PO4)2", "space_group": "C2/m", "property": "phonon spectrum", "method": {"name": "harmonic phonons by finite displacements in r²SCAN", "program": "The DFT code for the forces and phonopy 4.13 for the interpolation, with our own scripts for the force constants and sums", "known_error": "In our tests of r²SCAN on insulators without moments, the highest optical frequency at Γ, without any longitudinal shift, was typically 1.3% from the measured one (91 crystals) and the entropy at 298 K 1.2% (62), with nine in ten within about 6 and 4%, but one soft polar mode was 30% too low."}, "notes": ["The force constants are from frozen waves at 6 distinct wavevectors, on a superlattice that is at least 9 Å across.", "The LO–TO splitting is from Born charges and ε∞ found by perturbation theory with r²SCAN.", "The optical frequencies at Γ are without the shift of the longitudinal modes.", "On a superlattice under 10 Å across the displacements may be off by 5% or more, since it has few of the long waves on which they rest.", "The sums over the modes are given whether or not the crystal survives to each temperature, and leave out anharmonicity and thermal expansion.", "An instability between the calculated wavevectors could be missed, as could a weak one to a uniform strain.", "The Debye temperature is that of a Debye spectrum with the same mean frequency, and can lie far from the usual one, which rests on the sound waves.", "The dispersion's lines are in the reciprocal axes of the conventional cell, and run from Γ up to the wave that doubles the primitive cell. A point with * is interpolated, which is least sure for the lowest branches, and can make a real mode imaginary. At ζ = 0 the longitudinal modes have their shift for that direction. On a superlattice under 10 Å across, a low mode with * can be off by half or more, as one was in our test of HfVGe.", "Wavevectors q are in the reciprocal axes of the conventional cell.", "The remaining notes are on the crystal's structure and ground state.", "The gap in r²SCAN is typically 20 to 30% too narrow, by our tests."], "values": {"has_imaginary_modes": false, "highest_frequency_cm-1": 1248, "optical_frequencies_at_gamma_cm-1": [56, 103, 180, 189, 194, 207, 265, 269, 291, 295, 297, 338, 368, 437, 444, 463, 482, 489, 506, 545, 551, 552, 555, 675, 676, 890, 919, 952, 959, 1045, 1068, 1157, 1201], "highest_longitudinal_frequency_at_gamma_cm-1": 1248, "frequencies_at_zone_boundary_cm-1": {"q = (0, 0, 1/2)": [44, 64, 81, 123, 128, 163, 167, 190, 216, 231, 276, 292, 315, 342, 346, 347, 439, 462, 480, 481, 483, 499, 550, 551, 552, 552, 685, 707, 890, 917, 951, 962, 1046, 1073, 1215, 1228], "q = (1, 0, 1/2)": [47, 118, 122, 144, 148, 167, 200, 221, 227, 244, 285, 287, 305, 324, 328, 345, 381, 388, 439, 503, 511, 522, 543, 551, 559, 578, 666, 705, 898, 925, 983, 986, 1075, 1144, 1183, 1188], "q = (1, 0, 0)": [51, 70, 125, 134, 142, 192, 204, 218, 240, 260, 267, 291, 293, 334, 346, 347, 362, 403, 436, 477, 520, 525, 541, 556, 567, 580, 670, 699, 897, 927, 976, 995, 1068, 1137, 1188, 1197], "q = (1/2, 1/2, 0)": [68, 73, 115, 164, 170, 183, 207, 239, 257, 269, 271, 298, 326, 334, 344, 354, 356, 432, 447, 482, 504, 508, 542, 553, 557, 585, 657, 697, 921, 944, 968, 989, 1066, 1141, 1175, 1179], "q = (1/2, 1/2, 1/2)": [70, 98, 140, 140, 159, 176, 201, 246, 260, 268, 289, 295, 321, 332, 335, 344, 369, 424, 472, 483, 493, 504, 542, 549, 564, 570, 679, 686, 924, 937, 980, 982, 1061, 1111, 1183, 1194]}, "dispersion_cm-1": {"(ζ, 0, 0)": {"ζ = 0": [0, 0, 0, 56, 104, 180, 189, 194, 207, 265, 269, 291, 295, 310, 338, 395, 437, 448, 463, 482, 489, 519, 545, 552, 555, 594, 675, 676, 890, 919, 952, 986, 1045, 1126, 1201, 1215], "ζ = 1/2*": [45, 66, 90, 118, 142, 161, 174, 200, 220, 271, 274, 281, 301, 337, 342, 358, 385, 437, 453, 478, 510, 524, 534, 553, 564, 588, 660, 703, 890, 926, 972, 986, 1054, 1132, 1194, 1207], "ζ = 1": [51, 70, 125, 134, 142, 192, 204, 218, 240, 260, 267, 291, 293, 334, 346, 347, 362, 403, 436, 477, 520, 525, 541, 556, 567, 580, 670, 699, 897, 927, 976, 995, 1068, 1137, 1188, 1197]}, "(0, ζ, 0)": {"ζ = 0": [0, 0, 0, 75, 103, 180, 189, 201, 207, 269, 272, 295, 297, 338, 368, 397, 437, 444, 463, 489, 489, 506, 549, 551, 552, 555, 675, 676, 890, 952, 959, 1045, 1068, 1096, 1157, 1201], "ζ = 1/2*": [71, 76, 137, 150, 168, 181, 216, 236, 272, 275, 287, 289, 318, 320, 338, 361, 382, 405, 450, 478, 506, 510, 535, 543, 559, 591, 670, 685, 932, 943, 969, 1010, 1057, 1128, 1170, 1181], "ζ = 1": [51, 70, 125, 134, 142, 192, 204, 218, 240, 260, 267, 291, 293, 334, 346, 347, 362, 403, 436, 477, 520, 525, 541, 556, 567, 580, 670, 699, 897, 927, 976, 995, 1068, 1137, 1188, 1197]}, "(0, 0, ζ)": {"ζ = 0": [0, 0, 0, 56, 154, 180, 194, 207, 214, 265, 269, 291, 295, 304, 338, 372, 437, 463, 478, 482, 489, 507, 545, 552, 552, 555, 676, 712, 890, 919, 952, 962, 1045, 1078, 1201, 1238], "ζ = 1/4*": [39, 40, 63, 75, 141, 176, 192, 192, 214, 242, 275, 293, 306, 319, 341, 364, 438, 463, 479, 480, 486, 503, 547, 551, 552, 554, 680, 710, 890, 918, 951, 962, 1045, 1075, 1207, 1234], "ζ = 1/2": [44, 64, 81, 123, 128, 163, 167, 190, 216, 231, 276, 292, 315, 342, 346, 347, 439, 462, 480, 481, 483, 499, 550, 551, 552, 552, 685, 707, 890, 917, 951, 962, 1046, 1073, 1215, 1228]}}, "density_of_states": {"bin_width_cm-1": 100, "percent_of_modes": [6, 12, 14, 14, 10, 15, 5, 1, 1, 10, 4, 7, 1]}, "mean_frequency_cm-1": 507, "mean_frequency_by_element_cm-1": {"Zn": 149, "Ge": 279, "P": 654, "O": 544}, "debye_temperature_of_the_mean_frequency_K": 974, "widest_gap_cm-1": 177, "branch_groups": [{"branches": 26, "range_cm-1": [0, 595], "kinetic_energy_percent": {"O": 65, "P": 12, "Zn": 11, "Ge": 11}}, {"branches": 2, "range_cm-1": [657, 712], "kinetic_energy_percent": {"O": 71, "P": 24}}, {"branches": 8, "range_cm-1": [889, 1248], "kinetic_energy_percent": {"O": 71, "P": 29}}], "zero_point_energy_meV_per_atom": 94.4, "vibrational_free_energy_meV_per_atom": {"50 K": 94, "100 K": 93, "200 K": 86, "298 K": 74, "600 K": 5, "1000 K": -138}, "vibrational_entropy_J_per_K_mol_atoms": {"50 K": 1.0, "100 K": 3.5, "200 K": 9.5, "298 K": 15.1, "600 K": 28.3, "1000 K": 39.8}, "isochoric_heat_capacity_J_per_K_mol_atoms": {"50 K": 2.0, "100 K": 5.7, "200 K": 11.9, "298 K": 15.9, "600 K": 21.4, "1000 K": 23.5}, "isochoric_specific_heat_at_298_K_J_per_g_K": 0.581, "mean_on_site_force_constant_N_per_m": {"Zn": 157, "Ge": 435, "P": 1016, "O": 371}, "rms_displacement_along_one_axis_at_298_K_Å": {"Zn": 0.128, "Ge": 0.062, "P": 0.061, "O": 0.079}, "rms_displacement_along_one_axis_at_0_K_Å": {"Zn": 0.053, "Ge": 0.034, "P": 0.037, "O": 0.053}, "rms_displacement_by_axis_at_298_K_Å": {"Zn": {"a": 0.082, "b": 0.177, "c": 0.108}, "Ge": {"a": 0.059, "b": 0.062, "c": 0.065}, "P": {"a": 0.06, "b": 0.057, "c": 0.066}, "O": {"a": 0.078, "b": 0.078, "c": 0.08}}}, "structure": {"cell": {"a": 7.712, "b": 5.146, "c": 6.493, "beta": 93.41}, "sites": [["Zn", "2a", 0, 0, 0], ["Ge", "2c", 0, 0, 0.5], ["P", "4i", 0.3428, 0, 0.2716], ["O", "4i", 0.2322, 0, 0.4594], ["O", "4i", 0.2429, 0, 0.0668], ["O", "8j", 0.0374, 0.2541, 0.7135]], "relaxed_in": "r²SCAN", "starting_structure": "a calculated one, made by putting other elements into a structure from the Materials Project or the Crystallography Open Database and relaxing it with the learned potential PET-OMat"}, "ground_state": {"method": "r²SCAN", "program": "dft", "energy_above_hull_meV_per_atom": 23, "magnetic_order": "none"}, "notes_on_the_results": {"notes": ["The zone's boundary is listed only where a wave doubles the cell. The softest mode there has 98% of its kinetic energy on Zn, and moves the atoms mostly along b. Zn moves furthest."]}, "run_times": {"this_property": ["r²SCAN single point, 27 runs (12 atoms, 128 k-points): 12 to 18 s each on 4 vCPUs (AMD EPYC), summing to 7.1 min.", "r²SCAN single point, 74 runs (24 atoms, 64 k-points): 7 to 15 s each on 16 vCPUs (AMD EPYC), summing to 13 min.", "r²SCAN DFPT permittivity and Born charges with their ground state (12 atoms, 75 k-points, further k-points of its own for the field's response): 9 s on 16 vCPUs (AMD EPYC).", "phonopy, phonon spectrum and thermal properties from given force constants (12 atoms): 3 s on 4 vCPUs (AMD EPYC).", "phonopy, phonon density of states from given force constants (12 atoms): 2 s on 4 vCPUs (AMD EPYC).", "phonopy, phonon dispersion from given force constants (12 atoms): 1 s on 4 vCPUs (AMD EPYC).", "Together these used 3.9 vCPU-hours."]}}